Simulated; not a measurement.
{"formula": "UOCl2", "space_group": "Pbam", "property": "electric field gradients and quadrupole couplings", "method": {"name": "r²SCAN+U (U = 1 eV on uranium)", "program": "dft", "known_error": "In our tests on 74 crystals, none a known magnet or with a U, 83 quadrupole couplings lay typically 10% from the measured ones, but small ones can be far off, and in four salts with nearly degenerate d orbitals Fe's Mössbauer splittings were mostly 1.6 to 3 times too large."}, "notes": ["The gradients are for atoms at rest. Vzz is the tensor's principal value of largest size. A coupling is the size of eQVzz/h, for the isotope's tabulated quadrupole moment Q (Stone, IAEA, INDC(NDS)-0833, 2021). A site's number counts its element's sites in the structure's order.", "Spin–orbit coupling is left out, which can move the gradients at and beside U. In our tests it moved some heavy elements' by next to nothing, and Bi's in Bi₂Se₃ by over half.", "The gradients are those of the magnetic state, whose order, uneven filling of the orbitals or slight distortion can give a site a gradient or an asymmetry that the structure's symmetry forbids. Where it makes a site's atoms differ, the largest is given. An NQR line leaves out the hyperfine field of that order, which would split it.", "The remaining notes are on the crystal's structure and ground state.", "The ground state's moments on uranium are the spins alone, without the orbital moments that spin–orbit coupling brings. The real moments on uranium, and their order, may be quite different, or they may vanish.", "In our tests on UO₂, CeO₂ and CeF₃, the gap in r²SCAN+U was about 1 to 3 eV too narrow (against the measured gaps in Chen and Kaltsoyannis, J. Phys. Chem. C 126, 11426, 2022; Lukens et al., Chemical Science, 2023; and Itoh et al., Journal of Luminescence, 2009).", "r²SCAN+U can choose the wrong magnetic order, or give one to a crystal that really has none."], "caution": "Some of these results are doubtful; see the notes after them.", "structure": {"cell": {"a": 15.329, "b": 18.044, "c": 4.005}, "sites": [["U", "4g", 0.1683, 0.2487, 0], ["U", "4g", 0.2237, 0.4691, 0], ["U", "4h", 0.1534, 0.8304, 0.5], ["O", "4g", 0.2368, 0.8459, 0], ["O", "4h", 0.2213, 0.259, 0.5], ["O", "4h", 0.2244, 0.9381, 0.5], ["Cl", "4g", 0.0686, 0.9165, 0], ["Cl", "4g", 0.0757, 0.3804, 0], ["Cl", "4g", 0.1346, 0.7151, 0], ["Cl", "4g", 0.1745, 0.0957, 0], ["Cl", "4h", 0.0334, 0.2152, 0.5], ["Cl", "4h", 0.1285, 0.5423, 0.5]], "relaxed_in": "r²SCAN+U (U = 1 eV on uranium)", "starting_structure": "a measured one from the Crystallography Open Database"}, "values": {"sites": {"U1": {"Vzz_1e21_V_per_m2": null}, "U2": {"Vzz_1e21_V_per_m2": null}, "U3": {"Vzz_1e21_V_per_m2": null}, "O1": {"Vzz_1e21_V_per_m2": -0.55, "asymmetry": 0.34, "isotope": "17O", "quadrupole_coupling_size_MHz": 0.342, "highest_NQR_line_MHz": 0.1}, "O2": {"Vzz_1e21_V_per_m2": -0.86, "asymmetry": 0.85, "isotope": "17O", "quadrupole_coupling_size_MHz": 0.533, "highest_NQR_line_MHz": 0.144}, "O3": {"Vzz_1e21_V_per_m2": -0.89, "asymmetry": 0.19, "isotope": "17O", "quadrupole_coupling_size_MHz": 0.549, "highest_NQR_line_MHz": 0.163}, "Cl1": {"Vzz_1e21_V_per_m2": -3.29, "asymmetry": 0.82, "Vzz_axis": "at 82° to its shortest bond (to U)", "isotope": "35Cl", "quadrupole_coupling_size_MHz": 6.5, "highest_NQR_line_MHz": 3.59}, "Cl2": {"Vzz_1e21_V_per_m2": -3.64, "asymmetry": 0.58, "Vzz_axis": "along c", "isotope": "35Cl", "quadrupole_coupling_size_MHz": 7.2, "highest_NQR_line_MHz": 3.79}, "Cl3": {"Vzz_1e21_V_per_m2": 1.84, "asymmetry": 0.7, "Vzz_axis": "along c", "isotope": "35Cl", "quadrupole_coupling_size_MHz": 3.63, "highest_NQR_line_MHz": 1.96}, "Cl4": {"Vzz_1e21_V_per_m2": 8.48, "asymmetry": 0.02, "Vzz_axis": "at 16° to its shortest bond (to U)", "isotope": "35Cl", "quadrupole_coupling_size_MHz": 16.8, "highest_NQR_line_MHz": 8.38}, "Cl5": {"Vzz_1e21_V_per_m2": -7.73, "asymmetry": 0.8, "Vzz_axis": "at 89° to its shortest bond (to U)", "isotope": "35Cl", "quadrupole_coupling_size_MHz": 15.3, "highest_NQR_line_MHz": 8.4}, "Cl6": {"Vzz_1e21_V_per_m2": -5.44, "asymmetry": 0.34, "Vzz_axis": "at 85° to its shortest bond (to U)", "isotope": "35Cl", "quadrupole_coupling_size_MHz": 10.7, "highest_NQR_line_MHz": 5.47}}}, "ground_state": {"method": "r²SCAN+U", "program": "dft", "energy_above_hull_meV_per_atom": 0, "magnetic_order": "ferromagnetic", "kind_of_order_is_decided_in_this_method": false}, "notes_on_the_results": {"notes": ["In 10²¹ V/m², Vzz comes out as +28.2 (asymmetry 0.76) at U1, +32.3 (asymmetry 0.50) at U2 and −12.7 (asymmetry 0.74) at U3. That isn't given as a value, since the f shell may be partly filled, and this calculation can't be relied on for which of its orbitals are filled.", "By Löwdin's projections, Cl4's p orbital along the axis of Vzz holds 1.68 electrons, and the two across it 1.85 each on average; Cl5's p orbital along the axis of Vzz holds 1.88 electrons, and the two across it 1.76 each on average; Cl6's p orbital along the axis of Vzz holds 1.86 electrons, and the two across it 1.75 each on average. These counts move charge from anions to cations, so they compare only between sites with like neighbours, and to about 0.03 electron. In our tests an imbalance of under 0.2 electron followed the gradient poorly.", "Where the asymmetry is near 1, Vzz's sign and axis say little.", "The remaining notes are on the crystal's structure and ground state.", "The magnetic order is undecided, since the lowest states are too close to rank with confidence.", "The electrons with a U may settle in several states, and this is the lowest that a search found in this cell."]}, "run_times": {"this_property": ["r²SCAN+U single point with electric field gradients (48 atoms, 40 k-points, spin-polarised): 6.0 min on 16 vCPUs (AMD EPYC).", "r²SCAN+U single point (48 atoms, 40 k-points, spin-polarised): 5.7 min on 16 vCPUs (AMD EPYC).", "Together these used 3.1 vCPU-hours."]}}